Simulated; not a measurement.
{"formula": "Cu4In3AlSe8", "space_group": "P1", "property": "electric field gradients and quadrupole couplings", "method": {"name": "r²SCAN", "program": "dft", "known_error": "In our tests on 74 crystals, 83 quadrupole couplings of various elements lay typically 10% from the measured ones, and within 25% four times in five, though small ones can be far off."}, "notes": ["The gradients are for atoms at rest. Vzz is the tensor's principal value of largest size. A coupling is the size of eQVzz/h, for the isotope's tabulated quadrupole moment Q (Stone, IAEA, INDC(NDS)-0833, 2021). A site's number counts its element's sites in the structure's order.", "Spin–orbit coupling is left out, which can move the gradients at and beside In. In our tests it moved some heavy elements' by next to nothing, and Bi's in Bi₂Se₃ by over half.", "The remaining notes are on the crystal's structure and ground state.", "r²SCAN puts Cu's and Ag's filled d levels too high, so such a compound's gap is typically 0.6 to 1.1 eV too narrow, and can close."], "caution": "Some of these results are doubtful; see the notes after them.", "values": {"sites": {"Cu1": {"Vzz_1e21_V_per_m2": 0.63, "asymmetry": 0.22, "Vzz_axis": "at 54° to its shortest bond (to Se)", "isotope": "63Cu", "quadrupole_coupling_size_MHz": 3.34, "highest_NQR_line_MHz": 1.68}, "Cu2": {"Vzz_1e21_V_per_m2": 0.48, "asymmetry": 0.69, "Vzz_axis": "at 71° to its shortest bond (to Se)", "isotope": "63Cu", "quadrupole_coupling_size_MHz": 2.57, "highest_NQR_line_MHz": 1.38}, "Cu3": {"Vzz_1e21_V_per_m2": 0.7, "asymmetry": 0.24, "Vzz_axis": "at 52° to its shortest bond (to Se)", "isotope": "63Cu", "quadrupole_coupling_size_MHz": 3.73, "highest_NQR_line_MHz": 1.88}, "Cu4": {"Vzz_1e21_V_per_m2": -0.39, "asymmetry": 0.31, "Vzz_axis": "at 41° to its shortest bond (to Se)", "isotope": "63Cu", "quadrupole_coupling_size_MHz": 2.08, "highest_NQR_line_MHz": 1.06}, "In1": {"Vzz_1e21_V_per_m2": 0.96, "asymmetry": 0.18, "isotope": "115In", "quadrupole_coupling_size_MHz": 18.0, "highest_NQR_line_MHz": 2.99}, "In2": {"Vzz_1e21_V_per_m2": 1.81, "asymmetry": 0.61, "isotope": "115In", "quadrupole_coupling_size_MHz": 33.8, "highest_NQR_line_MHz": 5.46}, "In3": {"Vzz_1e21_V_per_m2": -1.28, "asymmetry": 0.5, "isotope": "115In", "quadrupole_coupling_size_MHz": 23.9, "highest_NQR_line_MHz": 3.91}, "Al": {"Vzz_1e21_V_per_m2": 0.053, "asymmetry": 0.72, "isotope": "27Al", "quadrupole_coupling_size_MHz": 0.186, "highest_NQR_line_MHz": 0.052}, "Se1": {"Vzz_1e21_V_per_m2": -12.6, "asymmetry": 0.87}, "Se2": {"Vzz_1e21_V_per_m2": -16.0, "asymmetry": 0.44}, "Se3": {"Vzz_1e21_V_per_m2": -13.2, "asymmetry": 0.89}, "Se4": {"Vzz_1e21_V_per_m2": -15.3, "asymmetry": 0.52}, "Se5": {"Vzz_1e21_V_per_m2": -15.4, "asymmetry": 0.53}, "Se6": {"Vzz_1e21_V_per_m2": -12.1, "asymmetry": 0.96}, "Se7": {"Vzz_1e21_V_per_m2": -14.9, "asymmetry": 0.49}, "Se8": {"Vzz_1e21_V_per_m2": -12.8, "asymmetry": 0.93}}}, "structure": {"cell": {"a": 5.749, "b": 7.049, "c": 10.761, "alpha": 90.12, "beta": 74.51, "gamma": 65.94}, "sites": [["Cu", "1a", 0, 0, 0], ["Cu", "1a", 0.1216, 0.1317, 0.6359], ["Cu", "1a", 0.4911, 0.5154, 0.5113], ["Cu", "1a", 0.6203, 0.6337, 0.1257], ["In", "1a", 0.2436, 0.2579, 0.2559], ["In", "1a", 0.3764, 0.3822, 0.8757], ["In", "1a", 0.8658, 0.8826, 0.3855], ["Al", "1a", 0.7485, 0.7571, 0.7556], ["Se", "1a", 0.0646, 0.8212, 0.5824], ["Se", "1a", 0.192, 0.929, 0.1792], ["Se", "1a", 0.3131, 0.0494, 0.815], ["Se", "1a", 0.4141, 0.2142, 0.461], ["Se", "1a", 0.5906, 0.3169, 0.0656], ["Se", "1a", 0.7085, 0.4501, 0.6821], ["Se", "1a", 0.7719, 0.5723, 0.317], ["Se", "1a", 0.912, 0.7076, 0.9435]], "relaxed_in": "r²SCAN", "starting_structure": "a calculated one from the Materials Project"}, "ground_state": {"method": "r²SCAN", "program": "dft", "energy_above_hull_meV_per_atom": 3, "magnetic_order": "none"}, "notes_on_the_results": {"notes": ["By Löwdin's projections, Cu1's d orbitals hold 9.84 electrons, and dxy + dx²−y² − (dxz + dyz)/2 − dz² is 0.00, with z along the axis of Vzz; Cu2's d orbitals hold 9.84 electrons, and dxy + dx²−y² − (dxz + dyz)/2 − dz² is −0.01, with z along the axis of Vzz; Cu3's d orbitals hold 9.84 electrons, and dxy + dx²−y² − (dxz + dyz)/2 − dz² is +0.01, with z along the axis of Vzz. These counts move charge from anions to cations, so they compare only between sites with like neighbours, and to about 0.03 electron. A positive imbalance makes Vzz more positive, but uneven p orbitals, which aren't counted, often outweigh it.", "Where the asymmetry is near 1, Vzz's sign and axis say little."]}, "run_times": {"this_property": ["r²SCAN single point with electric field gradients (16 atoms, 120 k-points): 26 s on 16 vCPUs (AMD EPYC).", "r²SCAN single point (16 atoms, 120 k-points): 48 s on 16 vCPUs (AMD EPYC).", "Together these used 20 vCPU-minutes."]}}